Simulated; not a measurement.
{"formula": "Pd6Cu5As", "space_group": "Immm", "property": "electric field gradients and quadrupole couplings", "method": {"name": "r²SCAN", "program": "dft", "known_error": "In our tests on 74 crystals, 83 quadrupole couplings of various elements lay typically 10% from the measured ones, and within 25% four times in five, though small ones can be far off."}, "caution": "Some of these results are doubtful; see the notes after them.", "structure": {"cell": {"a": 4.094, "b": 6.512, "c": 12.17}, "sites": [["Pd", "4g", 0, 0.265, 0], ["Pd", "8l", 0, 0.2394, 0.3371], ["Cu", "2b", 0, 0.5, 0.5], ["Cu", "4i", 0, 0, 0.1626], ["Cu", "4j", 0.5, 0, 0.3163], ["As", "2c", 0.5, 0.5, 0]], "relaxed_in": "r²SCAN", "starting_structure": "a calculated one from the Alexandria database"}, "values": {"sites": null}, "ground_state": {"method": "r²SCAN", "program": "dft", "energy_above_hull_meV_per_atom": 0, "magnetic_order": "none"}, "notes_on_the_results": {"notes": ["The gradients are for atoms at rest. Vzz is the tensor's principal value of largest size, in 10²¹ V/m², and η its asymmetry. C_Q is the size of eQVzz/h, for ⁶³Cu, which has spin 3/2 and Q = −220 mb (Stone, IAEA, INDC(NDS)-0833, 2021). A site's number counts its element's sites in the structure's order. None is given as a value, since a gradient at Cu didn't settle.", "At Cu1, Vzz = −1.51 along c and η = 0.94, so ⁶³Cu has C_Q = 8.05 MHz and its NQR line at 4.58 MHz.", "The gradient at Cu2 didn't settle, since its Vzz of about +0.30 changes by 0.08 on a coarser mesh of k-points.", "At Cu3, Vzz = +1.67 along c and η = 0.41, so ⁶³Cu has C_Q = 8.88 MHz and its NQR line at 4.56 MHz. A coarser mesh of k-points changes it by 9%.", "By Löwdin's projections, Cu1's d orbitals hold 9.79 electrons, and dxy + dx²−y² − (dxz + dyz)/2 − dz² is −0.01, with z along the axis of Vzz; Cu3's d orbitals hold 9.79 electrons, and dxy + dx²−y² − (dxz + dyz)/2 − dz² is +0.01, with z along the axis of Vzz. These counts move charge from anions to cations, so they compare only between sites with like neighbours, and to about 0.03 electron. A positive imbalance makes Vzz more positive, but uneven p orbitals, which aren't counted, often outweigh it.", "Vzz at other sites: Pd1 −4.39, Pd2 +4.08, As −3.21 (with η = 0.92, so of unsure sign). Vzz at Pd is unsure, since it's what is left of large parts that cancel, on which our codes have disagreed.", "At another element's site that isn't called unsure, a coarser mesh of k-points may change the gradient by up to a quarter, or by 0.04 × 10²¹ V/m² where it is small."]}, "run_times": {"this_property": ["r²SCAN single point with electric field gradients (12 atoms, 1,152 k-points): 28 s on 16 vCPUs (AMD EPYC).", "r²SCAN single point with electric field gradients (12 atoms, 540 k-points): 62 s on 4 vCPUs (AMD EPYC).", "r²SCAN single point (12 atoms, 540 k-points): 79 s on 4 vCPUs (AMD EPYC).", "Together these used 17 vCPU-minutes."]}}